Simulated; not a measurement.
{"material": "amorphous Zn₀.₈Ga₀.₂O₁.₁ on GaN", "family": "amorphous insulators on GaN and silicon carbide", "design": {"channel": "GaN", "host": "Zn", "guest": "Ga", "share": 0.2, "nitrogen": 0}, "what": "one periodic stack of amorphous Zn₀.₈Ga₀.₂O₁.₁ and GaN(0001), with two interfaces", "formula": "Ga134Zn56H18N120O86", "method": "Quenched from the melt with the learned potential PET-MAD, and partly relaxed in r²SCAN with the channel's inner planes held. The barriers use this stack's line-up, HSE06 edges for the channel, and dielectric-dependent PBE0 edges for the vibrating glass. The channel is two mirrored halves, whose backs are capped with hydrogen and face each other across a gap.", "check_against_measurements": {"summary": "Barriers for holes were compared with 18 photoemission values from three groups, mostly of simple oxides on GaN. A change of insulator within one group's values was 0.63 eV off, against 1.03 eV for predicting no change, but among the metal oxides alone it was hardly better than predicting no change. Barriers for electrons failed the same check (1.6 eV off, no better than no change), and oxynitrides, the interface's own dipole and the other properties are unchecked.", "properties": {"barrier for holes": {"bar": "missed, with an error in a change of 0.63 eV, where 0.5 was allowed and predicting no change gives 1.03", "least_change_taken_as_resolved": "0.65 eV"}}, "failed": {"barrier for electrons": "an error in a change of 1.63 eV, against a bar of 0.50 and 1.60 for predicting no change"}}, "known_limit": "Against 12 measured cases on GaN and SiC, ten of this method's conduction edges were within about 0.8 eV, as often high as low. MgO's was about 3 eV too low, and that of an oxide of Al and Ti 1.5 eV too high. So a change in the barrier for electrons between insulators was no better than predicting none.", "caveats": ["By our own rule, a cell is partly crystallised if its cations' strongest Bragg peak is over half a perfect crystal's. Glassy ones have 0.15 to 0.4 of it, and some lie between.", "The hybrid's gaps of these glasses can miss those of real films by about 2 eV either way. Silica's is 9.9 eV against a measured 8.9 (Afanas'ev and Stesmans, 2000), and MgO's barriers on GaN are 2.3 eV for holes and 0.1 for electrons, against a measured 1.2 and 2.8 (Supardan and colleagues, 2019)."], "against_photoemission": "This very pair wasn't compared. In the check's ZnO on GaN, the barrier for holes is 0.71 eV below one group's measured value. This design may miss by another amount.", "quench_ps": 14.1, "partly_crystallised": false, "strongest_bragg_peak_of_the_cations": 0.335, "barriers_ev": {"electrons": -0.468, "holes": 0.741}, "r2scan_gap_at_one_k_point_ev": 1.854, "largest_force_left_ev_angstrom": 0.246, "structure_from_learned_potential": {"lattice_angstrom": [[9.567, 5.524, 0.0], [-9.567, 5.524, 0.0], [0.0, 0.0, 49.082]], "sites_fractional": [["Ga", 0.0022, 0.5024, 0.5645], ["Ga", 0.1682, 0.8323, 0.5736], ["Ga", 0.002, 0.9997, 0.5732], ["Ga", 0.1767, 0.3379, 0.5704], ["Ga", 0.3381, 0.6694, 0.5706], ["Ga", 0.3334, 0.1681, 0.5724], ["Ga", 0.5089, 0.5022, 0.5712], ["Ga", 0.6687, 0.8358, 0.572], ["Ga", 0.5024, 0.002, 0.5725], ["Ga", 0.6665, 0.3313, 0.5728], ["Ga", 0.8368, 0.6699, 0.5723], ["Ga", 0.8401, 0.1713, 0.5726], ["N", 0.17, 0.6687, 0.5579], ["N", 0.3328, 0.9988, 0.5596], ["N", 0.1668, 0.1669, 0.5585], ["N", 0.342, 0.5042, 0.5581], ["N", 0.5023, 0.8363, 0.5583], ["N", 0.5021, 0.3328, 0.5583], ["N", 0.6725, 0.6714, 0.5584], ["N", 0.8376, 0.0035, 0.5592], ["N", 0.6723, 0.1694, 0.559], ["N", 0.8336, 0.5002, 0.5587], ["N", 0.0035, 0.8336, 0.5592], ["N", 0.0066, 0.3369, 0.5584], ["Ga", 0.1689, 0.6692, 0.5179], ["Ga", 0.3333, 0.9999, 0.5196], ["Ga", 0.1666, 0.1656, 0.519], ["Ga", 0.335, 0.5006, 0.5186], ["Ga", 0.5011, 0.8346, 0.5189], ["Ga", 0.4998, 0.3329, 0.5189], ["Ga", 0.6673, 0.6677, 0.5189], ["Ga", 0.8342, 0.0002, 0.5194], ["Ga", 0.6673, 0.167, 0.5193], ["Ga", 0.8309, 0.4998, 0.5182], ["Ga", 0.0007, 0.8337, 0.5194], ["Ga", 0.0004, 0.3316, 0.518], ["N", 0.0, 0.5, 0.5057], ["N", 0.1667, 0.8333, 0.5057], ["N", 0.0, 0.0, 0.5057], ["N", 0.1667, 0.3333, 0.5057], ["N", 0.3333, 0.6667, 0.5057], ["N", 0.3333, 0.1667, 0.5057], ["N", 0.5, 0.5, 0.5057], ["N", 0.6667, 0.8333, 0.5057], ["N", 0.5, 0.0, 0.5057], ["N", 0.6667, 0.3333, 0.5057], ["N", 0.8333, 0.6667, 0.5057], ["N", 0.8333, 0.1667, 0.5057], ["Ga", 0.0, 0.5, 0.4658], ["Ga", 0.1667, 0.8333, 0.4658], ["Ga", 0.0, 0.0, 0.4658], ["Ga", 0.1667, 0.3333, 0.4658], ["Ga", 0.3333, 0.6667, 0.4658], ["Ga", 0.3333, 0.1667, 0.4658], ["Ga", 0.5, 0.5, 0.4658], ["Ga", 0.6667, 0.8333, 0.4658], ["Ga", 0.5, 0.0, 0.4658], ["Ga", 0.6667, 0.3333, 0.4658], ["Ga", 0.8333, 0.6667, 0.4658], ["Ga", 0.8333, 0.1667, 0.4658], ["N", 0.1667, 0.6667, 0.4528], ["N", 0.3333, 1.0, 0.4528], ["N", 0.1667, 0.1667, 0.4528], ["N", 0.3333, 0.5, 0.4528], ["N", 0.5, 0.8333, 0.4528], ["N", 0.5, 0.3333, 0.4528], ["N", 0.6667, 0.6667, 0.4528], ["N", 0.8333, 1.0, 0.4528], ["N", 0.6667, 0.1667, 0.4528], ["N", 0.8333, 0.5, 0.4528], ["N", 0.0, 0.8333, 0.4528], ["N", 1.0, 0.3333, 0.4528], ["Ga", 0.1667, 0.6667, 0.4129], ["Ga", 0.3333, 1.0, 0.4129], ["Ga", 0.1667, 0.1667, 0.4129], ["Ga", 0.3333, 0.5, 0.4129], ["Ga", 0.5, 0.8333, 0.4129], ["Ga", 0.5, 0.3333, 0.4129], ["Ga", 0.6667, 0.6667, 0.4129], ["Ga", 0.8333, 1.0, 0.4129], ["Ga", 0.6667, 0.1667, 0.4129], ["Ga", 0.8333, 0.5, 0.4129], ["Ga", 0.0, 0.8333, 0.4129], ["Ga", 1.0, 0.3333, 0.4129], ["N", 0.0, 0.5, 0.3999], ["N", 0.1667, 0.8333, 0.3999], ["N", 0.0, 0.0, 0.3999], ["N", 0.1667, 0.3333, 0.3999], ["N", 0.3333, 0.6667, 0.3999], ["N", 0.3333, 0.1667, 0.3999], ["N", 0.5, 0.5, 0.3999], ["N", 0.6667, 0.8333, 0.3999], ["N", 0.5, 0.0, 0.3999], ["N", 0.6667, 0.3333, 0.3999], ["N", 0.8333, 0.6667, 0.3999], ["N", 0.8333, 0.1667, 0.3999], ["Ga", 0.0, 0.5, 0.36], ["Ga", 0.1667, 0.8333, 0.36], ["Ga", 0.0, 0.0, 0.36], ["Ga", 0.1667, 0.3333, 0.36], ["Ga", 0.3333, 0.6667, 0.36], ["Ga", 0.3333, 0.1667, 0.36], ["Ga", 0.5, 0.5, 0.36], ["Ga", 0.6667, 0.8333, 0.36], ["Ga", 0.5, 0.0, 0.36], ["Ga", 0.6667, 0.3333, 0.36], ["Ga", 0.8333, 0.6667, 0.36], ["Ga", 0.8333, 0.1667, 0.36], ["N", 0.1667, 0.6667, 0.3469], ["N", 0.3333, 1.0, 0.3469], ["N", 0.1667, 0.1667, 0.3469], ["N", 0.3333, 0.5, 0.3469], ["N", 0.5, 0.8333, 0.3469], ["N", 0.5, 0.3333, 0.3469], ["N", 0.6667, 0.6667, 0.3469], ["N", 0.8333, 1.0, 0.3469], ["N", 0.6667, 0.1667, 0.3469], ["N", 0.8333, 0.5, 0.3469], ["N", 0.0, 0.8333, 0.3469], ["N", 1.0, 0.3333, 0.3469], ["H", 0.3333, 1.0, 0.3262], ["H", 0.1667, 0.1667, 0.3262], ["H", 0.3333, 0.5, 0.3262], ["H", 0.5, 0.8333, 0.3262], ["H", 0.6667, 0.6667, 0.3262], ["H", 0.6667, 0.1667, 0.3262], ["H", 0.8333, 0.5, 0.3262], ["H", 0.0, 0.8333, 0.3262], ["H", 1.0, 0.3333, 0.3262], ["Ga", 0.0044, 0.5053, 0.0002], ["Ga", 0.1672, 0.8374, 0.0017], ["Ga", 0.9917, 0.9971, 0.0016], ["Ga", 0.168, 0.3339, 0.9998], ["Ga", 0.3356, 0.6701, 0.9995], ["Ga", 0.3328, 0.1685, 0.9998], ["Ga", 0.5002, 0.502, 0.0016], ["Ga", 0.6663, 0.8374, 0.0006], ["Ga", 0.4989, 0.0025, 0.9993], ["Ga", 0.6687, 0.3353, 0.9979], ["Ga", 0.8326, 0.6671, 0.001], ["Ga", 0.8373, 0.1738, 0.0012], ["N", 0.1694, 0.6706, 0.0136], ["N", 0.3346, 0.0048, 0.0134], ["N", 0.1634, 0.1649, 0.0129], ["N", 0.3331, 0.5012, 0.013], ["N", 0.5011, 0.837, 0.013], ["N", 0.5016, 0.3349, 0.0125], ["N", 0.6662, 0.6699, 0.013], ["N", 0.829, 0.0022, 0.0141], ["N", 0.6668, 0.1694, 0.0125], ["N", 0.8342, 0.501, 0.0126], ["N", 0.9972, 0.8331, 0.0139], ["N", 0.0055, 0.3396, 0.0134], ["Ga", 0.1671, 0.6668, 0.053], ["Ga", 0.334, 0.001, 0.053], ["Ga", 0.1666, 0.1666, 0.0528], ["Ga", 0.3329, 0.5003, 0.0528], ["Ga", 0.5001, 0.834, 0.0527], ["Ga", 0.5007, 0.3331, 0.0526], ["Ga", 0.6668, 0.6674, 0.0531], ["Ga", 0.8325, 0.0002, 0.0534], ["Ga", 0.6664, 0.167, 0.0524], ["Ga", 0.8333, 0.4994, 0.0526], ["Ga", 0.9998, 0.8332, 0.0534], ["Ga", 0.0012, 0.3344, 0.053], ["N", 0.0, 0.5, 0.066], ["N", 0.1667, 0.8333, 0.066], ["N", 0.0, 0.0, 0.066], ["N", 0.1667, 0.3333, 0.066], ["N", 0.3333, 0.6667, 0.066], ["N", 0.3333, 0.1667, 0.066], ["N", 0.5, 0.5, 0.066], ["N", 0.6667, 0.8333, 0.066], ["N", 0.5, 0.0, 0.066], ["N", 0.6667, 0.3333, 0.066], ["N", 0.8333, 0.6667, 0.066], ["N", 0.8333, 0.1667, 0.066], ["Ga", 0.0, 0.5, 0.1058], ["Ga", 0.1667, 0.8333, 0.1058], ["Ga", 0.0, 0.0, 0.1058], ["Ga", 0.1667, 0.3333, 0.1058], ["Ga", 0.3333, 0.6667, 0.1058], ["Ga", 0.3333, 0.1667, 0.1058], ["Ga", 0.5, 0.5, 0.1058], ["Ga", 0.6667, 0.8333, 0.1058], ["Ga", 0.5, 0.0, 0.1058], ["Ga", 0.6667, 0.3333, 0.1058], ["Ga", 0.8333, 0.6667, 0.1058], ["Ga", 0.8333, 0.1667, 0.1058], ["N", 0.1667, 0.6667, 0.1189], ["N", 0.3333, 1.0, 0.1189], ["N", 0.1667, 0.1667, 0.1189], ["N", 0.3333, 0.5, 0.1189], ["N", 0.5, 0.8333, 0.1189], ["N", 0.5, 0.3333, 0.1189], ["N", 0.6667, 0.6667, 0.1189], ["N", 0.8333, 1.0, 0.1189], ["N", 0.6667, 0.1667, 0.1189], ["N", 0.8333, 0.5, 0.1189], ["N", 0.0, 0.8333, 0.1189], ["N", 1.0, 0.3333, 0.1189], ["Ga", 0.1667, 0.6667, 0.1587], ["Ga", 0.3333, 1.0, 0.1587], ["Ga", 0.1667, 0.1667, 0.1587], ["Ga", 0.3333, 0.5, 0.1587], ["Ga", 0.5, 0.8333, 0.1587], ["Ga", 0.5, 0.3333, 0.1587], ["Ga", 0.6667, 0.6667, 0.1587], ["Ga", 0.8333, 1.0, 0.1587], ["Ga", 0.6667, 0.1667, 0.1587], ["Ga", 0.8333, 0.5, 0.1587], ["Ga", 0.0, 0.8333, 0.1587], ["Ga", 1.0, 0.3333, 0.1587], ["N", 0.0, 0.5, 0.1718], ["N", 0.1667, 0.8333, 0.1718], ["N", 0.0, 0.0, 0.1718], ["N", 0.1667, 0.3333, 0.1718], ["N", 0.3333, 0.6667, 0.1718], ["N", 0.3333, 0.1667, 0.1718], ["N", 0.5, 0.5, 0.1718], ["N", 0.6667, 0.8333, 0.1718], ["N", 0.5, 0.0, 0.1718], ["N", 0.6667, 0.3333, 0.1718], ["N", 0.8333, 0.6667, 0.1718], ["N", 0.8333, 0.1667, 0.1718], ["Ga", 0.0, 0.5, 0.2117], ["Ga", 0.1667, 0.8333, 0.2117], ["Ga", 0.0, 0.0, 0.2117], ["Ga", 0.1667, 0.3333, 0.2117], ["Ga", 0.3333, 0.6667, 0.2117], ["Ga", 0.3333, 0.1667, 0.2117], ["Ga", 0.5, 0.5, 0.2117], ["Ga", 0.6667, 0.8333, 0.2117], ["Ga", 0.5, 0.0, 0.2117], ["Ga", 0.6667, 0.3333, 0.2117], ["Ga", 0.8333, 0.6667, 0.2117], ["Ga", 0.8333, 0.1667, 0.2117], ["N", 0.1667, 0.6667, 0.2247], ["N", 0.3333, 1.0, 0.2247], ["N", 0.1667, 0.1667, 0.2247], ["N", 0.3333, 0.5, 0.2247], ["N", 0.5, 0.8333, 0.2247], ["N", 0.5, 0.3333, 0.2247], ["N", 0.6667, 0.6667, 0.2247], ["N", 0.8333, 1.0, 0.2247], ["N", 0.6667, 0.1667, 0.2247], ["N", 0.8333, 0.5, 0.2247], ["N", 0.0, 0.8333, 0.2247], ["N", 1.0, 0.3333, 0.2247], ["H", 0.3333, 1.0, 0.2455], ["H", 0.1667, 0.1667, 0.2455], ["H", 0.3333, 0.5, 0.2455], ["H", 0.5, 0.8333, 0.2455], ["H", 0.6667, 0.6667, 0.2455], ["H", 0.6667, 0.1667, 0.2455], ["H", 0.8333, 0.5, 0.2455], ["H", 0.0, 0.8333, 0.2455], ["H", 1.0, 0.3333, 0.2455], ["O", 0.6667, 0.6567, 0.9112], ["O", 0.36, 0.7294, 0.8187], ["Zn", 0.5864, 0.5884, 0.6821], ["O", 0.8692, 0.8918, 0.883], ["O", 0.972, 0.1253, 0.918], ["Zn", 0.8459, 0.4922, 0.9423], ["Zn", 0.8442, 0.7443, 0.7493], ["Ga", 0.663, 0.6658, 0.9474], ["Zn", 0.3612, 0.1775, 0.8883], ["O", 0.1221, 0.2073, 0.8691], ["Zn", 0.1803, 0.6938, 0.8352], ["Zn", 0.9833, 0.6608, 0.783], ["Zn", 0.4847, 0.1679, 0.6253], ["Ga", 0.8199, 0.5283, 0.7145], ["Zn", 0.5086, 0.495, 0.7812], ["O", 0.4317, 0.3936, 0.6912], ["O", 0.6231, 0.7736, 0.8482], ["Zn", 0.2067, 0.4025, 0.7359], ["O", 0.2523, 0.7986, 0.7156], ["O", 0.6751, 0.9523, 0.8008], ["Ga", 0.0495, 0.035, 0.8906], ["O", 0.9098, 0.791, 0.7884], ["Zn", 0.6983, 0.3766, 0.7635], ["O", 0.3897, 0.2197, 0.8485], ["Zn", 0.2273, 0.9337, 0.7364], ["O", 0.4498, 0.0077, 0.7855], ["Zn", 0.5557, 0.3173, 0.6785], ["Ga", 0.8246, 0.0247, 0.9449], ["O", 0.6832, 0.3403, 0.9605], ["O", 0.8732, 0.1871, 0.9646], ["Ga", 0.191, 0.6509, 0.7396], ["O", 0.2743, 0.8149, 0.9165], ["O", 0.9582, 0.663, 0.9159], ["O", 0.4707, 0.1396, 0.6638], ["Zn", 0.2642, 0.2736, 0.8279], ["O", 0.5412, 0.3346, 0.7849], ["Zn", 0.8279, 0.8291, 0.8442], ["Zn", 0.4425, 0.608, 0.8383], ["Zn", 0.5523, 0.8918, 0.8321], ["Zn", 0.1164, 0.1277, 0.9461], ["O", 0.8803, 0.9797, 0.7005], ["Zn", 0.8657, 0.5292, 0.8363], ["O", 0.6294, 0.9471, 0.6589], ["Zn", 0.8332, 0.6873, 0.8914], ["Zn", 0.1352, 0.8161, 0.8924], ["O", 0.9952, 0.5829, 0.7032], ["Zn", 0.9074, 0.2676, 0.7388], ["Zn", 0.6714, 0.9251, 0.6985], ["Ga", 0.6091, 0.7848, 0.6414], ["O", 0.4913, 0.7977, 0.9033], ["Zn", 0.3151, 0.9995, 0.9403], ["O", 0.5294, 0.5202, 0.6087], ["Ga", 0.0217, 0.0612, 0.7291], ["O", 0.8253, 0.1694, 0.8608], ["Zn", 0.7706, 0.856, 0.7925], ["O", 0.847, 0.5566, 0.754], ["O", 0.8347, 0.6585, 0.6097], ["O", 0.8473, 0.6688, 0.8529], ["O", 0.1609, 0.8435, 0.9645], ["O", 0.9173, 0.2785, 0.7001], ["O", 0.3995, 0.4667, 0.7478], ["O", 0.4399, 0.4584, 0.8183], ["Ga", 0.6789, 0.5074, 0.6252], ["O", 0.6437, 0.6951, 0.7664], ["O", 0.6693, 0.8343, 0.9607], ["O", 0.487, 0.0019, 0.9618], ["O", 0.3277, 0.3151, 0.9101], ["O", 0.2167, 0.1287, 0.7965], ["O", 0.1855, 0.3249, 0.9614], ["O", 0.3664, 0.7079, 0.7587], ["Zn", 0.0235, 0.3536, 0.9427], ["Zn", 0.9998, 0.5038, 0.8944], ["O", 0.6702, 0.865, 0.6085], ["Zn", 0.6269, 0.1727, 0.9393], ["Zn", 0.0751, 0.4364, 0.7951], ["O", 0.7351, 0.7618, 0.6612], ["O", 0.0394, 0.91, 0.7353], ["Zn", 0.8415, 0.181, 0.8989], ["O", 0.1919, 0.3486, 0.608], ["Ga", 0.2124, 0.6905, 0.6303], ["O", 0.174, 0.2275, 0.7184], ["O", 0.9467, 0.1224, 0.756], ["O", 0.4987, 0.0072, 0.8546], ["O", 0.0304, 0.8394, 0.6667], ["Zn", 0.994, 0.8205, 0.9448], ["O", 0.5603, 0.0017, 0.7096], ["Zn", 0.9668, 0.1621, 0.8416], ["O", 0.7332, 0.2242, 0.7565], ["Zn", 0.1319, 0.7661, 0.6847], ["O", 0.297, 0.7846, 0.6626], ["O", 0.862, 0.3564, 0.9148], ["O", 0.5144, 0.0236, 0.6093], ["O", 0.8175, 0.6635, 0.9627], ["O", 0.0178, 0.9913, 0.6103], ["Zn", 0.3831, 0.1409, 0.7792], ["O", 0.2089, 0.8687, 0.819], ["O", 0.5393, 0.7235, 0.7079], ["O", 0.2226, 0.5069, 0.7015], ["O", 0.7864, 0.6784, 0.7111], ["Ga", 0.3612, 0.3543, 0.9464], ["O", 0.3268, 0.1815, 0.9617], ["O", 0.1494, 0.4588, 0.9113], ["O", 0.1022, 0.2365, 0.6563], ["O", 0.33, 0.1763, 0.6096], ["Zn", 0.4948, 0.8424, 0.943], ["O", 0.9528, 0.9738, 0.9644], ["Zn", 0.6702, 0.1823, 0.8496], ["O", 0.9443, 0.996, 0.8214], ["O", 0.7067, 0.3519, 0.8356], ["O", 0.0147, 0.5547, 0.8118], ["Zn", 0.0289, 0.3352, 0.6275], ["Zn", 0.6429, 0.0652, 0.7782], ["O", 0.3256, 0.6577, 0.6078], ["Zn", 0.3254, 0.0195, 0.8428], ["Zn", 0.0381, 0.4591, 0.683], ["Ga", 0.8783, 0.8176, 0.6849], ["Ga", 0.3339, 0.8174, 0.7877], ["Zn", 0.4788, 0.9636, 0.8948], ["Zn", 0.1655, 0.1639, 0.6251], ["Zn", 0.3673, 0.6806, 0.685], ["Zn", 0.0794, 0.9297, 0.8085], ["Zn", 0.3601, 0.5105, 0.6229], ["Zn", 0.9477, 0.1527, 0.6799], ["O", 0.1213, 0.9875, 0.9223], ["O", 0.6568, 0.3425, 0.61], ["Zn", 0.4688, 0.9737, 0.6733], ["Zn", 0.6871, 0.0481, 0.6235], ["O", 0.3442, 0.6836, 0.9626], ["O", 0.0838, 0.5117, 0.6445], ["O", 0.1426, 0.7853, 0.6105], ["O", 0.861, 0.1971, 0.6101], ["Zn", 0.2964, 0.6574, 0.8938], ["Zn", 0.1836, 0.6883, 0.9478], ["Zn", 0.5771, 0.1604, 0.7249], ["O", 0.0984, 0.2992, 0.8133], ["O", 0.4638, 0.1159, 0.9114], ["Zn", 0.6482, 0.7932, 0.8883], ["O", 0.3209, 0.5303, 0.8685], ["Zn", 0.5457, 0.3591, 0.8265], ["Zn", 0.9951, 0.8212, 0.6271], ["O", 0.3841, 0.1294, 0.7385], ["O", 0.1687, 0.763, 0.7671], ["O", 0.6527, 0.3612, 0.717], ["O", 0.0189, 0.5161, 0.9623], ["Zn", 0.0496, 0.1423, 0.788], ["Ga", 0.2225, 0.3734, 0.889], ["Zn", 0.3875, 0.2972, 0.7259], ["O", 0.087, 0.4601, 0.755], ["Zn", 0.2478, 0.3516, 0.682], ["O", 0.6792, 0.4921, 0.662], ["O", 0.4527, 0.6243, 0.6549], ["O", 0.5059, 0.5098, 0.9626], ["Ga", 0.4966, 0.6687, 0.7435], ["O", 0.183, 0.9864, 0.8729], ["O", 0.126, 0.6512, 0.872], ["O", 0.691, 0.0447, 0.9231]]}, "structure_after_r2scan": {"lattice_angstrom": [[9.567, 5.524, 0.0], [-9.567, 5.524, 0.0], [0.0, 0.0, 49.082]], "sites_fractional": [["Ga", 0.9997, 0.5007, 0.5648], ["Ga", 0.1646, 0.8283, 0.5739], ["Ga", 0.9986, 0.996, 0.5723], ["Ga", 0.1724, 0.3345, 0.5705], ["Ga", 0.3351, 0.667, 0.5707], ["Ga", 0.3304, 0.1655, 0.5724], ["Ga", 0.5051, 0.4997, 0.5711], ["Ga", 0.6657, 0.8334, 0.572], ["Ga", 0.4996, 0.9997, 0.5723], ["Ga", 0.6631, 0.3284, 0.5728], ["Ga", 0.8333, 0.6666, 0.5721], ["Ga", 0.8367, 0.1684, 0.573], ["N", 0.1677, 0.6666, 0.5578], ["N", 0.3294, 0.996, 0.5597], ["N", 0.1642, 0.1646, 0.5583], ["N", 0.3381, 0.5012, 0.5582], ["N", 0.4993, 0.8338, 0.5582], ["N", 0.4991, 0.3305, 0.5583], ["N", 0.6694, 0.669, 0.5583], ["N", 0.8344, 0.0014, 0.5591], ["N", 0.67, 0.1672, 0.559], ["N", 0.8305, 0.4972, 0.5587], ["N", 0.0008, 0.8299, 0.559], ["N", 0.0031, 0.3342, 0.5587], ["Ga", 0.1687, 0.6691, 0.518], ["Ga", 0.3327, 0.9995, 0.5197], ["Ga", 0.1665, 0.1656, 0.5189], ["Ga", 0.3346, 0.5004, 0.5187], ["Ga", 0.5006, 0.8342, 0.5189], ["Ga", 0.4994, 0.3326, 0.519], ["Ga", 0.667, 0.6675, 0.5189], ["Ga", 0.8336, 0.0001, 0.5194], ["Ga", 0.667, 0.1667, 0.5194], ["Ga", 0.8306, 0.4995, 0.5184], ["Ga", 0.0005, 0.8331, 0.5193], ["Ga", 0.0, 0.3313, 0.5182], ["N", 0.0, 0.5, 0.5057], ["N", 0.1667, 0.8333, 0.5057], ["N", 0.0, 0.0, 0.5057], ["N", 0.1667, 0.3333, 0.5057], ["N", 0.3333, 0.6667, 0.5057], ["N", 0.3333, 0.1667, 0.5057], ["N", 0.5, 0.5, 0.5057], ["N", 0.6667, 0.8333, 0.5057], ["N", 0.5, 0.0, 0.5057], ["N", 0.6667, 0.3333, 0.5057], ["N", 0.8333, 0.6667, 0.5057], ["N", 0.8333, 0.1667, 0.5057], ["Ga", 0.0, 0.5, 0.4658], ["Ga", 0.1667, 0.8333, 0.4658], ["Ga", 0.0, 0.0, 0.4658], ["Ga", 0.1667, 0.3333, 0.4658], ["Ga", 0.3333, 0.6667, 0.4658], ["Ga", 0.3333, 0.1667, 0.4658], ["Ga", 0.5, 0.5, 0.4658], ["Ga", 0.6667, 0.8333, 0.4658], ["Ga", 0.5, 0.0, 0.4658], ["Ga", 0.6667, 0.3333, 0.4658], ["Ga", 0.8333, 0.6667, 0.4658], ["Ga", 0.8333, 0.1667, 0.4658], ["N", 0.1667, 0.6667, 0.4528], ["N", 0.3333, 1.0, 0.4528], ["N", 0.1667, 0.1667, 0.4528], ["N", 0.3333, 0.5, 0.4528], ["N", 0.5, 0.8333, 0.4528], ["N", 0.5, 0.3333, 0.4528], ["N", 0.6667, 0.6667, 0.4528], ["N", 0.8333, 1.0, 0.4528], ["N", 0.6667, 0.1667, 0.4528], ["N", 0.8333, 0.5, 0.4528], ["N", 0.0, 0.8333, 0.4528], ["N", 1.0, 0.3333, 0.4528], ["Ga", 0.1667, 0.6667, 0.4129], ["Ga", 0.3333, 1.0, 0.4129], ["Ga", 0.1667, 0.1667, 0.4129], ["Ga", 0.3333, 0.5, 0.4129], ["Ga", 0.5, 0.8333, 0.4129], ["Ga", 0.5, 0.3333, 0.4129], ["Ga", 0.6667, 0.6667, 0.4129], ["Ga", 0.8333, 1.0, 0.4129], ["Ga", 0.6667, 0.1667, 0.4129], ["Ga", 0.8333, 0.5, 0.4129], ["Ga", 0.0, 0.8333, 0.4129], ["Ga", 1.0, 0.3333, 0.4129], ["N", 0.0, 0.5, 0.3999], ["N", 0.1667, 0.8333, 0.3999], ["N", 0.0, 0.0, 0.3999], ["N", 0.1667, 0.3333, 0.3999], ["N", 0.3333, 0.6667, 0.3999], ["N", 0.3333, 0.1667, 0.3999], ["N", 0.5, 0.5, 0.3999], ["N", 0.6667, 0.8333, 0.3999], ["N", 0.5, 0.0, 0.3999], ["N", 0.6667, 0.3333, 0.3999], ["N", 0.8333, 0.6667, 0.3999], ["N", 0.8333, 0.1667, 0.3999], ["Ga", 0.0, 0.5, 0.36], ["Ga", 0.1667, 0.8333, 0.36], ["Ga", 0.0, 0.0, 0.36], ["Ga", 0.1667, 0.3333, 0.36], ["Ga", 0.3333, 0.6667, 0.36], ["Ga", 0.3333, 0.1667, 0.36], ["Ga", 0.5, 0.5, 0.36], ["Ga", 0.6667, 0.8333, 0.36], ["Ga", 0.5, 0.0, 0.36], ["Ga", 0.6667, 0.3333, 0.36], ["Ga", 0.8333, 0.6667, 0.36], ["Ga", 0.8333, 0.1667, 0.36], ["N", 0.1667, 0.6667, 0.3469], ["N", 0.3333, 1.0, 0.3469], ["N", 0.1667, 0.1667, 0.3469], ["N", 0.3333, 0.5, 0.3469], ["N", 0.5, 0.8333, 0.3469], ["N", 0.5, 0.3333, 0.3469], ["N", 0.6667, 0.6667, 0.3469], ["N", 0.8333, 1.0, 0.3469], ["N", 0.6667, 0.1667, 0.3469], ["N", 0.8333, 0.5, 0.3469], ["N", 0.0, 0.8333, 0.3469], ["N", 1.0, 0.3333, 0.3469], ["H", 0.3333, 1.0, 0.3262], ["H", 0.1667, 0.1667, 0.3262], ["H", 0.3333, 0.5, 0.3262], ["H", 0.5, 0.8333, 0.3262], ["H", 0.6667, 0.6667, 0.3262], ["H", 0.6667, 0.1667, 0.3262], ["H", 0.8333, 0.5, 0.3262], ["H", 0.0, 0.8333, 0.3262], ["H", 1.0, 0.3333, 0.3262], ["Ga", 0.0038, 0.5036, 1.0], ["Ga", 0.1668, 0.8358, 0.0013], ["Ga", 0.9916, 0.9954, 0.0014], ["Ga", 0.1675, 0.332, 0.9996], ["Ga", 0.3354, 0.6686, 0.9993], ["Ga", 0.3322, 0.1666, 0.9997], ["Ga", 0.4994, 0.5, 0.0015], ["Ga", 0.6658, 0.8354, 0.0005], ["Ga", 0.4981, 0.0009, 0.9991], ["Ga", 0.668, 0.3334, 0.9977], ["Ga", 0.8324, 0.6656, 0.0008], ["Ga", 0.8366, 0.1719, 0.0012], ["N", 0.1691, 0.6692, 0.0134], ["N", 0.3339, 0.003, 0.0133], ["N", 0.163, 0.1633, 0.0129], ["N", 0.3326, 0.4996, 0.0129], ["N", 0.5008, 0.8356, 0.0129], ["N", 0.5011, 0.3333, 0.0125], ["N", 0.6659, 0.6681, 0.013], ["N", 0.8289, 0.0006, 0.014], ["N", 0.6664, 0.1678, 0.0125], ["N", 0.8338, 0.4995, 0.0126], ["N", 0.9971, 0.8317, 0.0138], ["N", 0.0052, 0.338, 0.0133], ["Ga", 0.1671, 0.6667, 0.0528], ["Ga", 0.3339, 0.0007, 0.0528], ["Ga", 0.1665, 0.1665, 0.0527], ["Ga", 0.3327, 0.5001, 0.0527], ["Ga", 0.5, 0.834, 0.0526], ["Ga", 0.5006, 0.3329, 0.0525], ["Ga", 0.6667, 0.6672, 0.053], ["Ga", 0.8324, 0.0, 0.0533], ["Ga", 0.6662, 0.1668, 0.0523], ["Ga", 0.8332, 0.4993, 0.0525], ["Ga", 0.9997, 0.833, 0.0532], ["Ga", 0.0013, 0.3344, 0.0529], ["N", 0.0, 0.5, 0.066], ["N", 0.1667, 0.8333, 0.066], ["N", 0.0, 0.0, 0.066], ["N", 0.1667, 0.3333, 0.066], ["N", 0.3333, 0.6667, 0.066], ["N", 0.3333, 0.1667, 0.066], ["N", 0.5, 0.5, 0.066], ["N", 0.6667, 0.8333, 0.066], ["N", 0.5, 0.0, 0.066], ["N", 0.6667, 0.3333, 0.066], ["N", 0.8333, 0.6667, 0.066], ["N", 0.8333, 0.1667, 0.066], ["Ga", 0.0, 0.5, 0.1058], ["Ga", 0.1667, 0.8333, 0.1058], ["Ga", 0.0, 0.0, 0.1058], ["Ga", 0.1667, 0.3333, 0.1058], ["Ga", 0.3333, 0.6667, 0.1058], ["Ga", 0.3333, 0.1667, 0.1058], ["Ga", 0.5, 0.5, 0.1058], ["Ga", 0.6667, 0.8333, 0.1058], ["Ga", 0.5, 0.0, 0.1058], ["Ga", 0.6667, 0.3333, 0.1058], ["Ga", 0.8333, 0.6667, 0.1058], ["Ga", 0.8333, 0.1667, 0.1058], ["N", 0.1667, 0.6667, 0.1189], ["N", 0.3333, 1.0, 0.1189], ["N", 0.1667, 0.1667, 0.1189], ["N", 0.3333, 0.5, 0.1189], ["N", 0.5, 0.8333, 0.1189], ["N", 0.5, 0.3333, 0.1189], ["N", 0.6667, 0.6667, 0.1189], ["N", 0.8333, 1.0, 0.1189], ["N", 0.6667, 0.1667, 0.1189], ["N", 0.8333, 0.5, 0.1189], ["N", 0.0, 0.8333, 0.1189], ["N", 1.0, 0.3333, 0.1189], ["Ga", 0.1667, 0.6667, 0.1587], ["Ga", 0.3333, 1.0, 0.1587], ["Ga", 0.1667, 0.1667, 0.1587], ["Ga", 0.3333, 0.5, 0.1587], ["Ga", 0.5, 0.8333, 0.1587], ["Ga", 0.5, 0.3333, 0.1587], ["Ga", 0.6667, 0.6667, 0.1587], ["Ga", 0.8333, 1.0, 0.1587], ["Ga", 0.6667, 0.1667, 0.1587], ["Ga", 0.8333, 0.5, 0.1587], ["Ga", 0.0, 0.8333, 0.1587], ["Ga", 1.0, 0.3333, 0.1587], ["N", 0.0, 0.5, 0.1718], ["N", 0.1667, 0.8333, 0.1718], ["N", 0.0, 0.0, 0.1718], ["N", 0.1667, 0.3333, 0.1718], ["N", 0.3333, 0.6667, 0.1718], ["N", 0.3333, 0.1667, 0.1718], ["N", 0.5, 0.5, 0.1718], ["N", 0.6667, 0.8333, 0.1718], ["N", 0.5, 0.0, 0.1718], ["N", 0.6667, 0.3333, 0.1718], ["N", 0.8333, 0.6667, 0.1718], ["N", 0.8333, 0.1667, 0.1718], ["Ga", 0.0, 0.5, 0.2117], ["Ga", 0.1667, 0.8333, 0.2117], ["Ga", 0.0, 0.0, 0.2117], ["Ga", 0.1667, 0.3333, 0.2117], ["Ga", 0.3333, 0.6667, 0.2117], ["Ga", 0.3333, 0.1667, 0.2117], ["Ga", 0.5, 0.5, 0.2117], ["Ga", 0.6667, 0.8333, 0.2117], ["Ga", 0.5, 0.0, 0.2117], ["Ga", 0.6667, 0.3333, 0.2117], ["Ga", 0.8333, 0.6667, 0.2117], ["Ga", 0.8333, 0.1667, 0.2117], ["N", 0.1667, 0.6667, 0.2247], ["N", 0.3333, 1.0, 0.2247], ["N", 0.1667, 0.1667, 0.2247], ["N", 0.3333, 0.5, 0.2247], ["N", 0.5, 0.8333, 0.2247], ["N", 0.5, 0.3333, 0.2247], ["N", 0.6667, 0.6667, 0.2247], ["N", 0.8333, 1.0, 0.2247], ["N", 0.6667, 0.1667, 0.2247], ["N", 0.8333, 0.5, 0.2247], ["N", 0.0, 0.8333, 0.2247], ["N", 1.0, 0.3333, 0.2247], ["H", 0.3333, 1.0, 0.2455], ["H", 0.1667, 0.1667, 0.2455], ["H", 0.3333, 0.5, 0.2455], ["H", 0.5, 0.8333, 0.2455], ["H", 0.6667, 0.6667, 0.2455], ["H", 0.6667, 0.1667, 0.2455], ["H", 0.8333, 0.5, 0.2455], ["H", 0.0, 0.8333, 0.2455], ["H", 1.0, 0.3333, 0.2455], ["O", 0.6616, 0.6479, 0.9114], ["O", 0.3568, 0.7286, 0.818], ["Zn", 0.579, 0.5832, 0.6812], ["O", 0.8673, 0.8778, 0.883], ["O", 0.9653, 0.1148, 0.918], ["Zn", 0.8432, 0.4874, 0.9419], ["Zn", 0.8435, 0.7414, 0.7494], ["Ga", 0.6608, 0.661, 0.9475], ["Zn", 0.3592, 0.1723, 0.8878], ["O", 0.1177, 0.1951, 0.8704], ["Zn", 0.1779, 0.6913, 0.8349], ["Zn", 0.9961, 0.6655, 0.7806], ["Zn", 0.4765, 0.16, 0.6257], ["Ga", 0.8148, 0.5327, 0.7134], ["Zn", 0.5199, 0.5184, 0.7832], ["O", 0.4243, 0.3871, 0.6923], ["O", 0.6178, 0.7671, 0.8495], ["Zn", 0.2138, 0.4084, 0.7362], ["O", 0.2637, 0.8548, 0.7116], ["O", 0.6795, 0.9643, 0.8033], ["Ga", 0.0461, 0.0235, 0.8904], ["O", 0.9221, 0.7921, 0.7863], ["Zn", 0.7104, 0.3838, 0.7661], ["O", 0.3875, 0.2146, 0.8478], ["Zn", 0.2298, 0.9823, 0.7315], ["O", 0.4467, 0.0198, 0.7863], ["Zn", 0.5508, 0.3073, 0.6784], ["Ga", 0.8216, 0.0195, 0.945], ["O", 0.6812, 0.3367, 0.9604], ["O", 0.8708, 0.1825, 0.9646], ["Ga", 0.2598, 0.722, 0.7344], ["O", 0.271, 0.8064, 0.916], ["O", 0.9544, 0.6562, 0.9153], ["O", 0.4489, 0.1291, 0.6642], ["Zn", 0.2618, 0.2696, 0.8285], ["O", 0.5455, 0.3518, 0.7829], ["Zn", 0.817, 0.8117, 0.8433], ["Zn", 0.4431, 0.6008, 0.8407], ["Zn", 0.5486, 0.8823, 0.8326], ["Zn", 0.1137, 0.1237, 0.9457], ["O", 0.8638, 0.9774, 0.6999], ["Zn", 0.8607, 0.5204, 0.8352], ["O", 0.608, 0.9347, 0.6584], ["Zn", 0.8243, 0.6722, 0.8909], ["Zn", 0.1316, 0.8071, 0.892], ["O", 0.9737, 0.5933, 0.6948], ["Zn", 0.9017, 0.2587, 0.7424], ["Zn", 0.6624, 0.9253, 0.6972], ["Ga", 0.5995, 0.7785, 0.6412], ["O", 0.4898, 0.7916, 0.9032], ["Zn", 0.313, 0.9961, 0.94], ["O", 0.5216, 0.5151, 0.6086], ["Ga", 0.9943, 0.0446, 0.7301], ["O", 0.824, 0.1665, 0.8608], ["Zn", 0.7997, 0.8974, 0.7893], ["O", 0.8555, 0.5545, 0.7518], ["O", 0.8274, 0.6515, 0.6094], ["O", 0.8142, 0.6396, 0.8525], ["O", 0.1595, 0.839, 0.9641], ["O", 0.9181, 0.2915, 0.7036], ["O", 0.4107, 0.4861, 0.7482], ["O", 0.4414, 0.4579, 0.8189], ["Ga", 0.6707, 0.5019, 0.625], ["O", 0.6565, 0.7096, 0.7666], ["O", 0.668, 0.8299, 0.9608], ["O", 0.4845, 0.9986, 0.9617], ["O", 0.3261, 0.3102, 0.9102], ["O", 0.2138, 0.136, 0.7942], ["O", 0.1842, 0.3207, 0.9613], ["O", 0.4125, 0.7617, 0.7565], ["Zn", 0.0179, 0.3475, 0.9427], ["Zn", 0.9961, 0.4965, 0.8943], ["O", 0.6612, 0.8596, 0.6083], ["Zn", 0.6246, 0.1694, 0.9388], ["Zn", 0.0697, 0.4281, 0.8003], ["O", 0.7287, 0.7537, 0.6593], ["O", 0.0334, 0.905, 0.7312], ["Zn", 0.8379, 0.1735, 0.8988], ["O", 0.1822, 0.3385, 0.6082], ["Ga", 0.2034, 0.6796, 0.6307], ["O", 0.1341, 0.2176, 0.7172], ["O", 0.9091, 0.065, 0.7604], ["O", 0.4944, 0.0007, 0.8546], ["O", 0.0262, 0.8575, 0.6657], ["Zn", 0.9924, 0.8151, 0.9444], ["O", 0.5605, 0.008, 0.7096], ["Zn", 0.9594, 0.1434, 0.8421], ["O", 0.7249, 0.222, 0.7569], ["Zn", 0.1237, 0.7763, 0.683], ["O", 0.2849, 0.7728, 0.6629], ["O", 0.8552, 0.3491, 0.9145], ["O", 0.5095, 0.0205, 0.609], ["O", 0.8167, 0.6603, 0.9626], ["O", 0.0086, 0.983, 0.6092], ["Zn", 0.3858, 0.1549, 0.7792], ["O", 0.2064, 0.8662, 0.817], ["O", 0.5362, 0.7204, 0.706], ["O", 0.219, 0.5623, 0.713], ["O", 0.7755, 0.6794, 0.7109], ["Ga", 0.3598, 0.3495, 0.9465], ["O", 0.3259, 0.1774, 0.9617], ["O", 0.1423, 0.4501, 0.9114], ["O", 0.0955, 0.2173, 0.657], ["O", 0.3232, 0.1701, 0.6095], ["Zn", 0.4949, 0.8402, 0.9426], ["O", 0.9521, 0.9701, 0.9643], ["Zn", 0.6682, 0.1734, 0.8476], ["O", 0.938, 0.9787, 0.8229], ["O", 0.7046, 0.3389, 0.831], ["O", 0.012, 0.5535, 0.8112], ["Zn", 0.0222, 0.3236, 0.6293], ["Zn", 0.6373, 0.0666, 0.7801], ["O", 0.3164, 0.6489, 0.6077], ["Zn", 0.3229, 0.0126, 0.8425], ["Zn", 0.0383, 0.469, 0.6861], ["Ga", 0.8686, 0.8182, 0.6843], ["Ga", 0.3323, 0.829, 0.7893], ["Zn", 0.4766, 0.9578, 0.8945], ["Zn", 0.155, 0.1516, 0.6245], ["Zn", 0.3573, 0.6632, 0.6835], ["Zn", 0.0812, 0.9387, 0.8065], ["Zn", 0.3493, 0.4997, 0.6231], ["Zn", 0.9601, 0.1701, 0.6851], ["O", 0.1208, 0.9831, 0.9223], ["O", 0.6486, 0.3367, 0.61], ["Zn", 0.4451, 0.9631, 0.6763], ["Zn", 0.6799, 0.0429, 0.6245], ["O", 0.3442, 0.6807, 0.9624], ["O", 0.0906, 0.5002, 0.647], ["O", 0.1318, 0.773, 0.6106], ["O", 0.8543, 0.1924, 0.6107], ["Zn", 0.294, 0.6508, 0.8941], ["Zn", 0.1828, 0.6836, 0.9475], ["Zn", 0.5764, 0.1629, 0.7266], ["O", 0.0997, 0.2919, 0.8178], ["O", 0.4609, 0.1106, 0.9112], ["Zn", 0.6512, 0.792, 0.8892], ["O", 0.3109, 0.5202, 0.8687], ["Zn", 0.546, 0.3579, 0.826], ["Zn", 0.9839, 0.8147, 0.6271], ["O", 0.3939, 0.1558, 0.7384], ["O", 0.1788, 0.7468, 0.7653], ["O", 0.6451, 0.3657, 0.7166], ["O", 0.0172, 0.512, 0.9621], ["Zn", 0.0713, 0.1866, 0.7835], ["Ga", 0.2154, 0.3634, 0.8894], ["Zn", 0.4558, 0.3528, 0.7303], ["O", 0.0716, 0.3554, 0.7643], ["Zn", 0.2422, 0.2787, 0.6823], ["O", 0.6647, 0.4822, 0.6615], ["O", 0.4435, 0.6139, 0.6545], ["O", 0.5042, 0.5054, 0.9627], ["Ga", 0.5157, 0.6869, 0.7429], ["O", 0.1813, 0.9769, 0.8725], ["O", 0.1197, 0.643, 0.8713], ["O", 0.6866, 0.0381, 0.9233]]}, "definitions": "The barrier for holes is the channel's valence edge less the insulator's, and that for electrons is the insulator's conduction edge less the channel's. By our own rule, the glass's valence edge passes over one filled level for every 20 anions, which in oxides usually puts it 0.2 to 0.7 eV under the highest, and with nitrogen can put it further. Its conduction edge passes over up to as many empty levels that are spread over fewer than ten atoms.", "run_times": ["r²SCAN and HSE06 on the channel's crystal (4 atoms): 11 s on 16 vCPUs (Intel Xeon).", "melt, quench and vibrations of the glass with PET-MAD, 6 runs (147 atoms): 1,848 to 3,832 s each on 4 vCPUs (AMD EPYC, Intel Xeon).", "r²SCAN relaxation of the glass in the DFT code, 6 runs (147 atoms): 253 to 1,046 s each on 16 vCPUs (Intel Xeon).", "levels of the glass in the DFT code, once with HSE06 and twice with dielectric-dependent PBE0, 6 runs (147 atoms): 1,104 to 1,417 s each on 16 vCPUs (Intel Xeon).", "melt and quench of the insulator on the channel with PET-MAD, 10 runs (324 atoms): 1,195 to 1,860 s each on 16 vCPUs (AMD EPYC, Intel Xeon).", "r²SCAN relaxation of the stack in the DFT code, 10 runs (414 atoms): 522 to 1,761 s each on 16 vCPUs (Intel Xeon)."]}